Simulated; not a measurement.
{"formula": "CuScS2", "space_group": "P3m1", "property": "electric field gradients and quadrupole couplings", "method": {"name": "r²SCAN", "program": "dft", "known_error": "In our tests on 74 crystals, 83 quadrupole couplings of various elements lay typically 10% from the measured ones, and within 25% four times in five, though small ones can be far off."}, "notes": ["The gradients are for atoms at rest. Vzz is the tensor's principal value of largest size. A coupling is the size of eQVzz/h, for the isotope's tabulated quadrupole moment Q (Stone, IAEA, INDC(NDS)-0833, 2021). A site's number counts its element's sites in the structure's order.", "The remaining notes are on the crystal's structure and ground state.", "r²SCAN puts Cu's and Ag's filled d levels too high, so such a compound's gap is typically 0.6 to 1.1 eV too narrow, and can close."], "values": {"sites": {"Cu": {"Vzz_1e21_V_per_m2": -1.78, "asymmetry": 0.0, "Vzz_axis": "along c (towards a neighbouring S)", "isotope": "63Cu", "quadrupole_coupling_size_MHz": 9.45, "highest_NQR_line_MHz": 4.73}, "Sc": {"Vzz_1e21_V_per_m2": 0.56, "asymmetry": 0.0, "isotope": "45Sc", "quadrupole_coupling_size_MHz": 2.96, "highest_NQR_line_MHz": 0.635}, "S1": {"Vzz_1e21_V_per_m2": 3.26, "asymmetry": 0.0, "isotope": "33S", "quadrupole_coupling_size_MHz": 5.46, "highest_NQR_line_MHz": 2.73}, "S2": {"Vzz_1e21_V_per_m2": -3.85, "asymmetry": 0.0, "isotope": "33S", "quadrupole_coupling_size_MHz": 6.45, "highest_NQR_line_MHz": 3.23}}}, "structure": {"cell": {"a": 3.734, "c": 5.998}, "sites": [["Cu", "1a", 0, 0, 0], ["Sc", "1b", "1/3", "2/3", 0.3988], ["S", "1a", 0, 0, 0.6232], ["S", "1c", "2/3", "1/3", 0.1401]], "relaxed_in": "r²SCAN", "starting_structure": "a measured one from the Crystallography Open Database"}, "ground_state": {"method": "r²SCAN", "program": "dft", "energy_above_hull_meV_per_atom": 0, "magnetic_order": "none"}, "notes_on_the_results": {"notes": ["By Löwdin's projections, Cu's d orbitals hold 9.77 electrons, and dxy + dx²−y² − (dxz + dyz)/2 − dz² is +0.01, with z along the axis of Vzz. These counts move charge from anions to cations, so they compare only between sites with like neighbours, and to about 0.03 electron. A positive imbalance makes Vzz more positive, but uneven p orbitals, which aren't counted, often outweigh it."]}, "run_times": {"this_property": ["r²SCAN single point with electric field gradients (4 atoms, 700 k-points): 9 s on 4 vCPUs (Intel Xeon).", "r²SCAN single point (4 atoms, 700 k-points): 10 s on 4 vCPUs (Intel Xeon).", "Together these used 76 vCPU-seconds."]}}